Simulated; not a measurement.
{"formula": "YbOs2", "space_group": "P6_3/mmc", "property": "orbital make-up of the electronic states", "method": {"name": "r²SCAN, with Löwdin's projections of the states", "program": "our DFT code", "known_error": "In our tests on 61 crystals, our DFT code and VASP agreed within 0.05 eV on a centre and 1 point on a share nine times in ten, but another choice of orbitals often changes a share by 10 to 60% of itself, and typically moves a centre by 0.1 eV, or by 0.3 for an early metal's d and 0.7 for a metal's p."}, "notes": ["Our DFT code projects the states on free atoms' orbitals, made orthogonal by Löwdin's method, and our own script averages over energy, so counts and shares are approximate.", "A shell's centre is the mean energy of the middle 80% of its filled states, over all its element's atoms, and its marks are the means around their 10% and 90% points. Its count includes its share of the bonds, so a formally empty shell has one too.", "Energies are from the Fermi level, and states are counted down to −12 eV, or −17 for Yb 5d. A shell may have gaps between its marks, so its centre is a mean and needn't be a level. Weight in a distant band can pull a mark far out, and the centre too.", "Densities of states are of both spins, and are converged to about 5%, except beside narrow peaks and in dips. Those at the Fermi level are averaged over about 0.1 eV, so beside a steep edge they take in its tail.", "The rest of the states lies in shells that aren't named, such as most elements' outer s, or in no orbital, as between the atoms. Most metals' empty p shells aren't projected on, so their neighbours' counts and shares take in part of that weight.", "The d shell of Yb is wide enough to take in part of the neighbours' states, so its weight in the filled states and at the Fermi level can be too high.", "These states are calculated without spin–orbit coupling, which would split Os 5d and Yb 4f.", "The remaining notes are on the crystal's structure and ground state.", "r²SCAN binds trivalent Yb too weakly, by about 0.6 eV for each Yb atom beyond its usual error, and divalent YbCl₂ by 0.4, in our tests against measurement. It also puts Yb's filled 4f levels too high, which narrows the gap of a compound of divalent Yb or closes it."], "caution": "The crystal's structure or ground state is in some doubt; see the notes after the results.", "structure": {"cell": {"a": 5.257, "c": 8.747}, "sites": [["Yb", "4f", "1/3", "2/3", 0.0661], ["Os", "2a", 0, 0, 0], ["Os", "6h", 0.8277, 0.6554, 0.25]], "relaxed_in": "r²SCAN", "starting_structure": "a calculated one from the Materials Project"}, "values": {"filled_shells": {"Yb 5d": {"electrons_per_atom": 2.2, "centre_eV": -3.02, "lower_mark_eV": -5.9, "upper_mark_eV": -0.7}, "Yb 4f": {"electrons_per_atom": 13.5, "centre_eV": -0.78, "lower_mark_eV": -1.2, "upper_mark_eV": -0.3}, "Os 5d": {"electrons_per_atom": 6.8, "centre_eV": -3.1, "lower_mark_eV": -5.3, "upper_mark_eV": -0.8}}, "states_at_the_fermi_level_per_eV_per_atom": 1.44, "mean_states_per_eV_per_atom_in_ranges_from_the_fermi_level": {"−1.5 to 0 eV": 3.71, "−0.3 to 0 eV": 1.85, "0 to 0.3 eV": 1.41, "0 to 1.5 eV": 0.76}, "shares_at_the_fermi_level_percent": {"Yb 4f": 46, "Os 5d": 44, "Yb 5d": 7, "the rest": 3}, "states_at_the_fermi_level_per_eV_per_atom_of_its_element": {"Yb 5d": 0.28, "Yb 4f": 2.0, "Os 5d": 0.95}}, "ground_state": {"method": "r²SCAN", "program": "our DFT code", "energy_above_hull_meV_per_atom": 0, "magnetic_order": "antiferromagnetic", "kind_of_order_is_decided_in_this_method": false}, "notes_on_the_results": {"notes": ["Within 1.5 eV of the Fermi level the density of states, per eV and atom and averaged over about 0.1 eV, is highest (9.79) at −0.85 eV. It stays above half of that from −1.03 to −0.73 eV. Within 1.5 eV of the Fermi level it is lowest (0.26) at +1.15 eV.", "The remaining notes are on the crystal's structure and ground state.", "The magnetic order is undecided, since the lowest states are too close to rank with confidence. DFT often gives a metal weak moments that the real one lacks, so this one's may not be real.", "Spin–orbit coupling takes the ground state's density of states at the Fermi level from 1.44 to 2.04 per eV per atom. So large a change may come from a sharp peak, and is then unreliable.", "Spin–orbit coupling takes the ground state's largest spin moment from 0.38 to 0.07 μB."]}, "run_times": {"this_property": ["Our DFT code, r²SCAN single point with density of states (24 atoms, 112 k-points, 832-point k-mesh for the density of states, spin-polarised): 13 min on 16 vCPUs (AMD EPYC)."]}}